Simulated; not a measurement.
{"formula": "La", "space_group": "P6_3/mmc", "property": "relaxed structure and ground state", "method": {"name": "rVV10", "program": "VASP 6.6.1", "in_general": "The crystal is relaxed with density functional theory in VASP, a plane-wave PAW code, using rVV10, a nonlocal van der Waals functional, with spin. DFT starts from a learned potential's guess (PET-MAD or PET-OMat) where that lies near the starting structure, and from the starting structure too where the guess goes far. A few collinear magnetic orders are tried wherever a moment survives, and the relaxation keeps the starting symmetry unless such an order lowers it. All this is at 0 K, for perfectly ordered crystals, without zero-point energy, spin–orbit coupling or a Hubbard U. VASP gives the energies, forces and stresses, and our own optimiser moves the atoms and the cell, with the stress corrected for the finite cutoff."}, "notes": ["Formation energy: 0.000 eV per atom, from double hcp La (space group P6_3/mmc)."], "values": {"volume_Å3_per_atom": 37.85, "density_g_per_cm3": 6.09, "formation_energy_eV_per_atom": 0.0, "band_gap_eV": 0.0, "magnetic_order": "none"}, "structure": {"cell": {"a": 3.791, "c": 12.166}, "sites": [["La", "2a", 0, 0, 0], ["La", "2c", "1/3", "2/3", 0.25]], "relaxed_in": "rVV10", "starting_structure": "a measured one from the Crystallography Open Database", "before_relaxation": {"space_group": "P6_3/mmc", "cell": {"a": 3.77, "c": 12.159}, "sites": [["La", "2a", 0, 0, 0], ["La", "2c", "1/3", "2/3", 0.25]]}}, "measured": ["Measured at an unlisted temperature: a = 3.770 Å and c = 12.159 Å (Wyckoff, Crystal Structures, volume 1, 1963; COD 9008525). The relaxed volume is 1.2% larger."], "notes_on_the_results": {"notes": ["Relaxed La: space group P6_3/mmc, 4 atoms in the primitive cell, 37.85 Å³ per atom, 6.09 g/cm³", "Neighbours: La1 has 12 La (6 at 3.75 and 6 at 3.79 Å) [cuboctahedron]. La2 has 12 La (6 at 3.75 and 6 at 3.79 Å) [anticuboctahedron].", "Magnetism: no moments. No lower state came from starting with parallel spins.", "Band gap (rVV10): none, so it is a metal. The density of states at the Fermi level, averaged over about 0.1 eV, is 1.74 per eV per atom."]}, "run_times": {"this_calculation": ["VASP, rVV10 single point, 3 runs (4 atoms, light settings): from 26 s (243 k-points) to 43 s (243 k-points, spin-polarised) on 16 vCPUs, summing to 97 s.", "The learned potential PET-OMat, finite-difference Hessian to precondition DFT's relaxation, 2 runs (4 atoms): 10 to 13 s each on 4 vCPUs (AMD EPYC).", "VASP, rVV10 relaxation, 2 runs (4 atoms, 4 steps): 2.2 min (192 k-points) and 3.4 min (980 k-points) on 16 vCPUs (Intel Xeon).", "VASP, rVV10 single point with band energies (4 atoms, 484 k-points, bands at 90 k-points): 71 s on 16 vCPUs (Intel Xeon).", "Together these used 2.3 vCPU-hours."]}}